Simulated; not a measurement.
{"material": "amorphous SiO₂/largely crystalline HfO₂ with an oxide layer of 75% P and 25% Zr", "family": "dipole layers between amorphous silica and largely crystalline hafnia", "design": {"dopant": "Zr", "codopant": "P", "share": 75}, "added_cations_1e14_per_cm2": {"P": 5.44, "Zr": 1.81}, "method": "Learned potentials made this structure. NEP89 quenched the two films, and PET-MAD relaxed them, and then, with every mass set to 25 u, melted the middle of the stack at 5000 K, held it at 3200 K for 4.5 ps, cooled it to 1400 K in 9 ps and then to 100 K, and relaxed it. r²SCAN at 500 eV (PAW, Γ point, dipole correction) then relaxed it for up to 12 steps, towards 0.12 eV/Å. Atoms tagged 0 stayed where the potentials put them, and those tagged 2 moved as one body. The undoped stacks' and crystalline oxides' values were calculated beforehand in the DFT code, with the same PAW files. A threshold shift is the vacuum step of a blank, which is the same stack with a layer of HfO₂, less this stack's. In trials with P alone, no chain of bonds joined the silica to the hafnia in 3 of 16 cells. The shift of such a cell is that of two separate faces with the oxide between them, and not of a bonded gate stack.", "check_against_measurements": "This method missed its check: for six elements, differences between mean shifts were 0.32 V off, where 0.25 was allowed and predicting no change gives 0.44. That supports a large change's direction, and not its size. The other quantities are unchecked. No measured shift was compared for P. No measured shift was compared for Zr.", "limits": "There is no silicon channel, gate metal or fixed charge, and the layer was put at the interface by hand. The potentials have no explicit long-range electrostatics. PET-MAD's energies favour large dipoles more than r²SCAN's do, so it probably exaggerates differences between layers. The slab's free faces can set its gap. The melt's height is fixed by an assumed volume for each oxide, which the added thickness mostly repeats.", "note": "This is one small glass. Its step scatters from glass to glass by 0.6 to 1.2 V, depending on the layer, so only the mean of many is a prediction. A state's shares are as the DFT code divides it among the atoms, and another division would give other shares.", "zero_of_the_shifts": "The blank only adds HfO₂ to HfO₂, which should shift nothing, yet its vacuum step lies 0.26 ± 0.05 V from that of the stack with no layer, for an unknown cause. So the zero of these shifts is unsure by about that much, and those from the blank were mostly more negative than the measured ones.", "threshold_shift_of_all_cells_V": {"mean": -0.471, "standard_error": 0.108, "cells": 128, "mean_from_the_stack_with_no_layer": -0.206}, "r2SCAN": {"vacuum_step_hafnia_less_silica_eV": -0.757, "slab_gap_eV": 3.76, "highest_filled_state_shares": {"O": 0.96, "Si": 0.0, "Hf": 0.04, "P": 0.0, "Zr": 0.0}, "lowest_empty_state_shares": {"O": 0.32, "Si": 0.0, "Hf": 0.14, "P": 0.02, "Zr": 0.52}, "threshold_shift_V": -0.883, "largest_force_left_eV_per_angstrom": 0.153, "dopants": {"P": {"effective_coordination_number": 3.9, "oxygen_bond_angstrom": 1.54, "share_of_its_oxygens_on_Si": 0.05, "share_of_its_oxygens_on_Hf": 0.59}, "Zr": {"effective_coordination_number": 4.45, "oxygen_bond_angstrom": 2.053, "share_of_its_oxygens_on_Si": 0.0, "share_of_its_oxygens_on_Hf": 0.22}}, "Si_O_Si_bridges": 47, "oxygens_on_one_Si": 2, "O_O_bonds": 0}, "HSE06_on_that_structure": {"vacuum_step_hafnia_less_silica_eV": -0.774, "slab_gap_eV": 4.815}, "structure_from_the_learned_potentials": {"cell_angstrom": [10.5, 10.5, 30.0], "elements": "O O Si O Si O Si O O O O Si O Si O O Si O O O O O O Si O O O O Si O O O Si Si Si O O Si O O Si O Si O O Si Si O O Si O Si Si O Si Si O O O O O O O O O O O Si O O Si Si O O Hf Hf O O O Hf Hf O O O O Hf Hf O Hf O Hf Hf O O O O O O O Hf Hf O O O O O O O O O Hf Hf O O O Hf Hf O O Hf O Hf O O O O Hf O Hf Hf O Hf Hf O O O O O Hf O Hf O O O P O O P O O O O O O P O O O O O Zr O O O P O P Zr O P O", "tags": "000011001110110101010000001100001000010110110011101011110100011001001010111221221112122122212111212211112111122112121222212221112221122212121221111111111111111111111111111", "positions_angstrom": [[2.664, 7.051, 7.476], [5.564, 3.476, 7.947], [6.219, 0.589, 6.977], [2.446, 10.055, 8.887], [4.38, 4.095, 11.809], [6.518, 10.147, 10.033], [6.163, 3.412, 6.447], [1.375, 8.033, 5.443], [8.344, 9.368, 11.683], [6.77, 6.547, 10.07], [0.085, 7.555, 12.263], [8.824, 4.387, 7.265], [4.951, 5.647, 11.873], [6.589, 2.094, 12.19], [7.292, 1.156, 8.089], [0.772, 5.394, 11.043], [5.41, 6.345, 5.953], [4.187, 7.094, 9.836], [6.736, 7.254, 5.644], [0.233, 9.843, 10.355], [0.376, 8.959, 7.694], [8.032, 5.595, 7.945], [9.531, 3.603, 8.505], [0.558, 3.048, 8.527], [3.46, 4.846, 8.526], [6.916, 9.828, 6.243], [5.361, 3.086, 12.685], [6.681, 2.212, 10.561], [0.179, 8.973, 6.096], [4.008, 6.889, 5.259], [3.392, 2.081, 8.547], [5.607, 4.732, 5.629], [1.222, 3.89, 11.456], [7.649, 8.38, 6.435], [3.836, 6.4, 8.403], [9.908, 4.815, 6.124], [5.872, 1.86, 5.98], [9.512, 10.445, 11.224], [5.21, 6.528, 7.552], [1.322, 7.693, 9.848], [9.582, 2.226, 13.206], [7.77, 8.082, 8.045], [5.42, 6.9, 10.905], [9.337, 6.888, 9.937], [9.162, 8.438, 5.797], [3.307, 0.58, 7.925], [7.978, 6.798, 9.027], [9.985, 0.764, 12.547], [0.16, 3.285, 12.532], [0.934, 4.253, 6.019], [2.753, 3.981, 12.069], [4.21, 3.451, 8.811], [7.319, 1.028, 9.672], [6.379, 0.466, 12.475], [1.1, 9.167, 9.149], [6.717, 9.628, 11.561], [0.987, 2.714, 5.397], [4.564, 3.52, 10.343], [1.383, 4.032, 7.548], [1.86, 5.415, 5.385], [4.829, 0.07, 7.673], [1.134, 3.035, 10.05], [8.855, 0.965, 10.155], [2.594, 0.757, 6.47], [7.766, 3.491, 6.465], [8.027, 2.571, 12.79], [0.278, 0.039, 5.59], [2.464, 6.873, 5.856], [5.798, 8.279, 11.745], [0.528, 1.597, 7.779], [0.244, 6.875, 10.748], [1.073, 1.298, 6.249], [4.839, 9.331, 18.874], [4.506, 6.952, 21.078], [0.857, 6.893, 19.255], [2.423, 8.666, 24.32], [0.953, 8.669, 22.927], [8.265, 6.704, 16.415], [8.923, 8.677, 22.719], [2.425, 1.664, 24.32], [9.004, 8.663, 20.473], [10.024, 10.369, 21.065], [7.481, 7.21, 20.332], [1.277, 10.418, 24.741], [9.656, 2.312, 18.572], [2.424, 5.162, 24.318], [10.341, 3.416, 23.204], [2.795, 7.589, 19.034], [7.678, 5.168, 24.304], [3.722, 6.915, 24.69], [5.087, 6.917, 23.214], [3.431, 1.526, 20.642], [3.721, 10.415, 24.695], [6.927, 2.218, 17.805], [6.069, 5.056, 20.054], [9.658, 2.258, 14.822], [8.924, 1.667, 22.722], [4.623, 1.844, 18.961], [0.956, 5.165, 22.921], [5.085, 10.416, 23.217], [3.859, 5.09, 20.607], [7.923, 10.083, 19.544], [2.464, 10.226, 20.591], [5.842, 10.409, 17.097], [3.67, 8.67, 22.734], [9.13, 0.14, 16.892], [10.44, 7.195, 20.959], [4.45, 3.316, 21.155], [5.064, 0.0, 21.024], [6.199, 8.668, 22.921], [5.088, 3.416, 23.214], [8.661, 2.008, 16.592], [10.21, 3.282, 20.955], [6.201, 1.665, 22.928], [0.38, 5.417, 17.964], [10.342, 6.917, 23.203], [3.798, 8.854, 20.631], [8.974, 6.92, 24.672], [6.531, 10.414, 24.739], [7.676, 8.668, 24.306], [8.927, 5.169, 22.719], [3.968, 6.659, 17.687], [1.277, 3.417, 24.741], [8.972, 10.419, 24.683], [3.673, 1.663, 22.734], [1.86, 5.221, 20.093], [0.649, 3.617, 19.182], [8.002, 5.498, 18.571], [7.679, 1.666, 24.31], [10.339, 10.419, 23.207], [3.721, 3.412, 24.69], [6.36, 0.76, 19.352], [9.141, 1.618, 20.516], [6.201, 5.168, 22.92], [6.532, 3.42, 24.735], [1.28, 6.914, 24.735], [4.075, 4.796, 18.455], [8.972, 3.418, 24.675], [0.99, 5.098, 15.993], [3.673, 5.163, 22.734], [5.216, 3.278, 17.66], [0.955, 1.668, 22.925], [6.533, 6.918, 24.734], [7.247, 2.011, 20.489], [6.811, 6.198, 19.42], [2.013, 1.279, 15.329], [7.314, 9.237, 15.472], [6.348, 10.41, 15.441], [9.747, 8.426, 14.456], [5.911, 6.912, 18.382], [3.862, 2.731, 16.286], [3.268, 0.058, 17.266], [1.721, 8.512, 13.923], [0.877, 9.054, 16.446], [4.486, 9.7, 17.439], [2.587, 6.098, 16.418], [1.442, 3.174, 17.038], [8.914, 4.269, 16.522], [7.065, 1.254, 15.362], [2.056, 3.766, 14.847], [2.325, 9.75, 15.518], [9.832, 8.148, 18.58], [0.528, 6.303, 14.428], [5.005, 10.266, 14.799], [2.372, 2.665, 15.871], [4.167, 8.447, 16.569], [0.402, 7.709, 13.781], [9.244, 8.77, 16.477], [6.463, 4.797, 16.727], [7.903, 5.342, 16.963], [2.043, 2.44, 19.692]]}, "structure_after_r2SCAN": {"cell_angstrom": [10.5, 10.5, 30.0], "elements": "O O Si O Si O Si O O O O Si O Si O O Si O O O O O O Si O O O O Si O O O Si Si Si O O Si O O Si O Si O O Si Si O O Si O Si Si O Si Si O O O O O O O O O O O Si O O Si Si O O Hf Hf O O O Hf Hf O O O O Hf Hf O Hf O Hf Hf O O O O O O O Hf Hf O O O O O O O O O Hf Hf O O O Hf Hf O O Hf O Hf O O O O Hf O Hf Hf O Hf Hf O O O O O Hf O Hf O O O P O O P O O O O O O P O O O O O Zr O O O P O P Zr O P O", "tags": "000011001110110101010000001100001000010110110011101011110100011001001010111221221112122122212111212211112111122112121222212221112221122212121221111111111111111111111111111", "positions_angstrom": [[2.664, 7.051, 7.476], [5.564, 3.476, 7.947], [6.219, 0.589, 6.977], [2.446, 10.055, 8.887], [4.389, 4.089, 11.801], [6.523, 10.117, 10.008], [6.163, 3.412, 6.447], [1.375, 8.033, 5.443], [8.349, 9.34, 11.639], [6.779, 6.546, 10.074], [0.027, 7.523, 12.109], [8.824, 4.387, 7.265], [4.957, 5.641, 11.873], [6.584, 2.082, 12.156], [7.292, 1.156, 8.089], [0.822, 5.365, 10.948], [5.41, 6.345, 5.953], [4.192, 7.088, 9.836], [6.736, 7.254, 5.644], [0.242, 9.823, 10.339], [0.376, 8.959, 7.694], [8.032, 5.595, 7.945], [9.531, 3.603, 8.505], [0.558, 3.048, 8.527], [3.46, 4.846, 8.526], [6.916, 9.828, 6.243], [5.365, 3.07, 12.666], [6.652, 2.188, 10.527], [0.179, 8.973, 6.096], [4.008, 6.889, 5.259], [3.392, 2.081, 8.547], [5.607, 4.732, 5.629], [1.246, 3.872, 11.413], [7.649, 8.38, 6.435], [3.836, 6.4, 8.403], [9.908, 4.815, 6.124], [5.872, 1.86, 5.98], [9.512, 10.418, 11.191], [5.21, 6.528, 7.552], [1.35, 7.675, 9.788], [9.58, 2.222, 13.112], [7.77, 8.082, 8.045], [5.425, 6.892, 10.903], [9.361, 6.85, 9.85], [9.162, 8.438, 5.797], [3.307, 0.58, 7.925], [7.972, 6.793, 9.012], [9.993, 0.744, 12.507], [0.148, 3.282, 12.452], [0.934, 4.253, 6.019], [2.764, 3.956, 12.044], [4.21, 3.451, 8.811], [7.314, 1.005, 9.663], [6.396, 0.452, 12.431], [1.11, 9.16, 9.134], [6.725, 9.601, 11.537], [0.987, 2.714, 5.397], [4.581, 3.53, 10.335], [1.383, 4.032, 7.548], [1.86, 5.415, 5.385], [4.829, 0.07, 7.673], [1.162, 2.994, 10.029], [8.85, 0.951, 10.143], [2.594, 0.757, 6.47], [7.766, 3.491, 6.465], [8.036, 2.574, 12.693], [0.278, 0.039, 5.59], [2.464, 6.873, 5.856], [5.797, 8.267, 11.74], [0.528, 1.597, 7.779], [0.264, 6.828, 10.642], [1.073, 1.298, 6.249], [4.621, 9.303, 18.528], [4.348, 6.846, 20.75], [0.642, 6.77, 18.861], [2.216, 8.558, 23.981], [0.745, 8.561, 22.587], [8.047, 6.733, 15.998], [8.716, 8.569, 22.38], [2.218, 1.556, 23.98], [8.811, 8.566, 20.127], [9.838, 10.242, 20.73], [7.214, 7.163, 19.931], [1.07, 10.309, 24.402], [9.434, 2.242, 18.283], [2.217, 5.054, 23.978], [10.134, 3.307, 22.865], [2.583, 7.568, 18.799], [7.47, 5.06, 23.965], [3.515, 6.807, 24.351], [4.88, 6.808, 22.875], [3.26, 1.444, 20.318], [3.514, 10.307, 24.356], [6.731, 2.212, 17.513], [5.845, 4.955, 19.566], [9.636, 2.278, 14.724], [8.717, 1.558, 22.383], [4.444, 1.82, 18.634], [0.748, 5.057, 22.582], [4.878, 10.308, 22.878], [3.666, 5.015, 20.264], [7.74, 10.043, 19.259], [2.304, 10.153, 20.288], [5.717, 10.298, 16.771], [3.462, 8.562, 22.395], [8.779, 0.104, 16.679], [10.241, 7.107, 20.569], [4.274, 3.247, 20.812], [4.897, -0.084, 20.678], [5.992, 8.56, 22.582], [4.881, 3.307, 22.875], [8.466, 1.983, 16.394], [9.988, 3.147, 20.674], [5.994, 1.556, 22.588], [-0.094, 5.219, 17.825], [10.135, 6.809, 22.864], [3.61, 8.765, 20.301], [8.767, 6.812, 24.333], [6.324, 10.306, 24.4], [7.469, 8.56, 23.967], [8.72, 5.06, 22.38], [3.582, 6.663, 17.344], [1.07, 3.308, 24.402], [8.765, 10.311, 24.343], [3.466, 1.555, 22.394], [1.667, 5.153, 19.746], [0.435, 3.523, 18.966], [7.75, 5.536, 18.142], [7.472, 1.557, 23.971], [10.132, 10.311, 22.868], [3.514, 3.304, 24.351], [6.151, 0.688, 19.019], [8.899, 1.482, 20.213], [5.994, 5.06, 22.581], [6.325, 3.312, 24.396], [1.072, 6.806, 24.396], [3.802, 4.814, 18.079], [8.765, 3.31, 24.336], [0.463, 4.967, 15.829], [3.466, 5.054, 22.394], [5.048, 3.312, 17.418], [0.748, 1.56, 22.586], [6.326, 6.81, 24.394], [7.026, 1.942, 20.154], [6.536, 6.178, 18.991], [1.91, 1.402, 14.974], [7.146, 9.258, 15.029], [6.175, 10.422, 15.106], [9.637, 8.428, 14.22], [5.6, 6.896, 17.999], [3.685, 2.839, 16.024], [3.153, 0.09, 16.919], [1.637, 8.36, 13.808], [0.645, 9.318, 16.155], [4.319, 9.658, 17.085], [1.846, 6.248, 16.524], [1.23, 3.128, 16.803], [8.737, 4.334, 16.107], [6.877, 1.277, 15.079], [1.85, 3.933, 14.688], [2.138, 9.849, 15.212], [9.633, 8.089, 18.201], [0.265, 6.224, 14.244], [4.805, 10.31, 14.513], [2.199, 2.759, 15.616], [3.917, 8.422, 16.224], [0.287, 7.636, 13.629], [9.052, 8.78, 16.183], [6.275, 4.773, 16.307], [7.673, 5.378, 16.55], [1.865, 2.359, 19.409]]}, "run_times": ["melt and quench of 2 cells with the learned potential PET-MAD, 64 runs (171 atoms): 2,041 to 5,690 s each on 4 vCPUs (AMD EPYC, Intel Xeon).", "r²SCAN relaxation, 128 runs (171 atoms): 149 to 889 s each on 16 vCPUs (AMD EPYC, Intel Xeon).", "HSE06 single point, 4 runs (171 atoms): 454 to 640 s each on 16 vCPUs (AMD EPYC, Intel Xeon)."]}